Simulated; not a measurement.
{"formula": "CdGeAs2", "space_group": "I-42d", "property": "an insulator's gap by self-consistent GW, with excitons in the screening", "method": {"name": "QSGW with the vertex, starting from the crystal as relaxed in r²SCAN+rVV10", "program": "VASP 6.6.1; our DFT code", "as_run": ["QSGW with the vertex, by VASP on top of our DFT code's G₀W₀, on the structure that r²SCAN+rVV10 relaxed in our DFT code, without spin–orbit coupling or phonons. Starting from HSE06, the levels and orbitals are iterated in both G and the screening, first plainly and then with the attraction between electrons and holes in the screening."], "by_quantity": ["band gap, least direct gap: QSGW with the vertex"], "in_general": "Quasiparticle self-consistent GW, with a vertex that adds the attraction between electrons and holes to its screening, and so removes most of plain QSGW's excess. A like method missed measured gaps by 0.3 eV on average over 101 crystals (Großmann and colleagues, 2025). Spin–orbit coupling and phonons, which both narrow gaps, are left out. Our DFT code calculates the first step and VASP the further cycles. Our own scripts extrapolate the first step in plane waves and k-points, add the cycles' change, corrected for their coarse mesh, and interpolate onto denser bands."}, "notes": ["QSGW with the vertex, by VASP on top of our DFT code's G₀W₀, on the structure that r²SCAN+rVV10 relaxed in our DFT code, without spin–orbit coupling or phonons. Starting from HSE06, the levels and orbitals are iterated in both G and the screening, first plainly and then with the attraction between electrons and holes in the screening.", "The attraction between electrons and holes makes the electrons screen more strongly, and that is what narrows the gap."], "structure": {"cell": {"a": 5.956, "c": 11.243}, "sites": [["Cd", "4a", 0, 0, 0], ["Ge", "4b", 0, 0, 0.5], ["As", "8d", 0.2784, 0.25, 0.125]], "relaxed_in": "r²SCAN+rVV10", "starting_structure": "a calculated one from the Materials Project"}, "values": {"band_gap_by_QSGW_with_the_vertex_in_eV": 0.58, "least_direct_gap_by_QSGW_with_the_vertex_in_eV": 0.58}, "notes_on_the_results": {"notes": ["Band gap by QSGW with the vertex: 0.58 eV, direct, at Γ.", "Between the two edge states HSE06 gives a gap of 0.52 eV, one step of GW from it gives 0.62, QSGW gives 0.66 and QSGW with the vertex gives 0.58.", "Convergence: the first step is our DFT code's, extrapolated in its k-mesh and basis, with a remainder that is fitted to higher cutoffs in small cells. What the cycles add to it is VASP's, on 8 k-points with the screening cut off at 100 eV. A cutoff of 140 eV with more empty bands iterated, on a coarser mesh, changes that by 0.00 eV, which is included. The vertex's step is from 8 k-points, with 26 filled bands and 48 empty ones. The numerical error is about ±0.10 eV, its largest part from the first step's extrapolations."], "on_the_method": {"caveats": ["The vertex's step is from 8 k-points, with 26 filled bands and 48 empty ones. The numerical error is about ±0.10 eV, its largest part from the first step's extrapolations."], "uncertainty_of_the_calculation": {"band gap": "0.1 eV"}}}, "run_times": {"this_calculation": ["Our DFT code, G₀W₀@HSE06 quasiparticle energies with their ground state, 5 runs (8 atoms): from 3.2 min (4 k-points, 1,024 bands, 165 eV screening cutoff) to 18 min (4 k-points, 1,963 bands, 260 eV screening cutoff) on 16 vCPUs (AMD EPYC), summing to 54 min.", "Our DFT code, G₀W₀@HSE06 quasiparticle energies with their ground state (8 atoms, 4 k-points, 517 bands, 100 eV screening cutoff): 3.3 min on 4 vCPUs (AMD EPYC).", "Our DFT code, r²SCAN+rVV10 single point with band energies (8 atoms, 147 k-points, bands at 11 k-points): 14 s on 4 vCPUs (AMD EPYC)."]}}